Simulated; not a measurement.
{"molecule": "W(NtBu)2(NMe2)2", "what": "How bis(tert-butylimido)bis(dimethylamido)tungsten (BTBMW) ionises, takes up an electron and breaks into ions, in the gas", "formula": "C12H30N4W", "ligands": {"NtBu": "tert-butylimido", "NMe2": "dimethylamido"}, "about": "Each species is calculated as one molecule in vacuum, in its lowest form found. Molecules are chosen to fill series, and some have never been made.", "series": ["The ions of W(NtBu)ₙ(NMe2)2, in the gas", "The ions of W(NtBu)2(NMe2)ₙ, in the gas", "Ions by the loss of NtBu from W(NtBu)2(NMe2)ₙ, in the gas", "Ions by the loss of NMe2 from W(NtBu)ₙ(NMe2)2, in the gas"], "method": {"program": "PySCF 2.15.1, with density fitting. Our own code converges most of its orbitals, by direct minimisation, moves the atoms, and does some of its sums in a faster order.", "structures": "Relaxed in ωB97X-D3(BJ) and def2-TZVP (def2-SVP on C and H past 12 atoms), with core potentials beyond Kr, and with diffuse s and p functions for an anion. Differences of its forces gave the harmonic vibrations. Hirshfeld's charges and spins rest on spherical, spin-restricted Hartree–Fock atoms in their ground configurations, with fractional fillings.", "search": "A neutral's shapes, conformers and spins were searched with the learned potential OrbMol-v2, and then with DFT. Each ion was relaxed in its likely spins, first in def2-SVP, from the neutral's structure, from forms that the potential proposed and, with up to 8 atoms, from stretched and bent ones. NMe2⁺ also started with a hydrogen moved on to the radical's N, O or S. An ion is given in the lowest form that any start reached, even if its bonds changed. Other isomers weren't searched for, and may lie lower.", "energies": "Differences of single points on those structures, with all electrons and scalar relativity (X2C), in x2c-TZVPPall with diffuse s, p and d functions (on H, x2c-TZVPall with a diffuse s). Each electronic state is the lowest found in ωB97X-D3(BJ), and the other methods start from it. Open shells are unrestricted, and so is a singlet where that was found to lower it. The main method is ωB97M-V, whose VV10 term is added after convergence, and B2GP-PLYP is a double hybrid. Each species has the spin that is lowest in ωB97M-V, unless all three other functionals put another lower. PBE0, and r²SCAN more so, tend to spread a hole or an extra electron too widely, which makes such ions too stable. An anion counts only if it holds its electron, in ωB97M-V and at its own structure, since the energy of one that doesn't depends on the basis.", "shared_terms": "Every method's value includes the same spin–orbit shift, from two-component X2C with Boettger's screening, in a split-valence basis, with 30% exact and 70% non-collinear Slater exchange, whose spin part is scaled where a transition metal's spin would otherwise change. In tests that scaling itself lowered a state by up to 0.14 eV (2% of an ionisation energy), and which states had it isn't recorded. The shift can also miss much of a degenerate level's lowering, which matters most in small radicals of heavy metals. Adiabatic values and thresholds are for 0 K, with the same unscaled zero-point energies. Vertical ones have none. An affinity is positive where the anion lies below the neutral.", "neutrals_whose_search_was_refined_in_PBE0-D3(BJ)_in_dft": ["W(NtBu)2(NMe2)2", "W(NtBu)2(NMe2)", "NMe2"]}, "checks_against_measurements": ["On 24 measured vertical ionisation energies of transition metals' compounds (d⁰ and d¹⁰ halides and oxides, metallocenes and two carbonyls), ωB97M-V is off by a mean of 0.22 eV (2.3%), which passes the limit of 5% that was set beforehand, as do its trends. It had no case like this one, so this counts as unchecked.", "On 23 measured adiabatic ionisation energies of transition metals' compounds (small oxides, carbonyls, Cp compounds and three monofluorides), ωB97M-V is off by a mean of 0.22 eV (2.9%), which passes the limit of 5% that was set beforehand, as do its trends. It had no case like this one, so this counts as unchecked.", "On 36 measured adiabatic electron affinities of transition metals' compounds (mostly oxides and carbonyls, with only two halides), ωB97M-V is off by a mean of 0.20 eV (9.8%), which passes the limit of 12% that was set beforehand, as do its trends. It had no case like this one, so this counts as unchecked.", "On 14 measured vertical detachment energies (two thirds of them of metal halides' closed-shell anions), ωB97M-V is off by a mean of 0.13 eV (2.7%), but that is too few to judge. It gave no value for 1 more. Its mean signed error is -2.0%, and its largest is 0.22 eV. Its differences between related molecules are 17% off, and 5 of the 5 that are clearly not zero have the right sign. The other methods' mean errors are PBE0-D3(BJ) 11.1% on 14, r²SCAN-D4 15.0% on 14, B2GP-PLYP-D3(BJ) 5.4% on 14, CCSD(T) 1.2% on 14.", "On 16 measured thresholds of dissociative ionisation (of halomethanes, three hydrides and three carbonyls), ωB97M-V is off by a mean of 0.25 eV (2.1%), which passes the limit of 3% that was set beforehand, as do its trends. It had no case like this one, so this counts as unchecked.", "Vertical affinities and the other thresholds have no check of their own."], "check_of_the_search": "120 of these molecules, of up to 25 atoms, were drawn at random and calculated again from other starts, with twice the search. Of 63 main-group ones, 59 kept their ionisation energies and adiabatic affinity within 0.05 eV (about 0.5% of an ionisation energy), and in 1 a value changed by over 0.2 eV or only one search found the ion. Of 57 with a transition metal, 54 kept their ionisation energies and adiabatic affinity within 0.05 eV (about 0.5% of an ionisation energy), and in none a value changed by over 0.2 eV or only one search found the ion.", "check_in_a_second_code": "Psi4 1.11 repeated ωB97M-V's single points for 56 small molecules drawn at random, from its own first guess and with no search for the electronic state. Of 99 adiabatic ionisation energies and affinities, 88 agree within 0.02 eV (about 0.2% of an ionisation energy, or 1% of an affinity), and 9 differ by over 0.1 eV. In 8 of those Psi4's total energies are the higher, as they would be if it stopped in a higher state. The median difference is 0.3 meV. ", "doubts": ["Some of these results are doubtful; see the notes after them."], "ionisation": {"vertical_ionisation_energy": {"eV": {"ωB97M-V": 7.24, "PBE0-D3(BJ)": 6.89, "r²SCAN-D4": 6.68, "B2GP-PLYP-D3(BJ)": 7.13}, "agreement": "They agree on its sign, and span 0.56 eV (8% of ωB97M-V's).", "of_which_eV": {"spin–orbit": 0.0}}, "adiabatic_ionisation_energy": {"eV": {"ωB97M-V": 7.13, "PBE0-D3(BJ)": 6.89, "r²SCAN-D4": 6.72, "B2GP-PLYP-D3(BJ)": 7.11}, "agreement": "They agree on its sign, and span 0.41 eV (6% of ωB97M-V's).", "of_which_eV": {"zero-point": -0.01, "spin–orbit": 0.0}}, "the_ion's_relaxation_from_the_neutral's_structure_in_ωB97M-V_eV": -0.1, "the_orbital_that_is_emptied_in_ωB97M-V": {"percent_on": {"N 2p": 81, "H 1s": 14}, "rms_radius_Å": 2.5, "without_that_electron_it_is_a": "doublet"}}, "attachment": {"adiabatic_electron_affinity": {"eV": {"ωB97M-V": 0.16, "PBE0-D3(BJ)": 0.01, "r²SCAN-D4": 0.01, "B2GP-PLYP-D3(BJ)": -0.22}, "agreement": "They disagree on its sign, and span 0.38 eV (238% of ωB97M-V's).", "of_which_eV": {"zero-point": 0.13, "spin–orbit": -0.01}}, "anion's_vertical_detachment_energy": {"eV": {"ωB97M-V": 1.24, "PBE0-D3(BJ)": 1.06, "r²SCAN-D4": 0.97, "B2GP-PLYP-D3(BJ)": 0.79}, "agreement": "They agree on its sign, and span 0.45 eV (36% of ωB97M-V's).", "of_which_eV": {"spin–orbit": 0.01}}, "the_extra_electron's_orbital_in_the_relaxed_anion_in_ωB97M-V": {"percent_on": {"W 5d": 62, "N 2p": 19, "W 6s": 7}, "rms_radius_Å": 1.8, "without_that_electron_it_is_a": "singlet"}, "notes": ["At the neutral's structure, W(NtBu)2(NMe2)2⁻ isn't bound in these calculations, so no vertical affinity is given."]}, "breaking": {"a_threshold_is": "The least energy that an electron has to bring, for two parts at rest in their lowest forms. An ion can appear later than that, since no barrier or rate of breaking is calculated, and attachment happens only at the molecule's resonances, which aren't calculated either. A negative threshold means that the step gives out energy. To break a bond into neutrals or an ion pair, an electron usually has to excite the molecule first, which can take several eV more than the energy given. Only the breaks that are listed were calculated, and another, such as one within a ligand or the loss of H2 or HX, may need less.", "breaks": [{"parts": [{"species": "W(NtBu)(NMe2)2", "name": "(tert-butylimido)bis(dimethylamido)tungsten", "spins": {"W(NtBu)(NMe2)2": "singlet", "W(NtBu)(NMe2)2⁺": "doublet", "W(NtBu)(NMe2)2⁻": "doublet"}, "in_ωB97M-V_eV": {"adiabatic ionisation energy": 5.74, "adiabatic electron affinity": 0.28}}, {"species": "NtBu", "name": "tert-butylnitrene", "spins": {"NtBu": "triplet", "NtBu⁺": "doublet", "NtBu⁻": "doublet"}, "in_ωB97M-V_eV": {"adiabatic ionisation energy, to NtBu⁺ (rearranged)": 6.0, "adiabatic electron affinity": 0.28}, "notes": ["NtBu⁺ has 1 stretched or broken C–C bond (2.60 Å) and 1 new C–N contact at a bonding distance (1.42 Å)."]}], "thresholds": [{"bond dissociation energy at 0 K": "W(NtBu)2(NMe2)2 → W(NtBu)(NMe2)2 + NtBu", "eV": {"ωB97M-V": 5.3, "PBE0-D3(BJ)": 5.41, "r²SCAN-D4": 5.42, "B2GP-PLYP-D3(BJ)": 5.71}, "agreement": "They agree on its sign, and span 0.41 eV (8% of ωB97M-V's).", "of_which_eV": {"zero-point": -0.11, "spin–orbit": 0.02}}, {"dissociative ionisation": "e⁻ + W(NtBu)2(NMe2)2 → W(NtBu)(NMe2)2⁺ + NtBu + 2 e⁻", "eV": {"ωB97M-V": 11.04, "PBE0-D3(BJ)": 10.93, "r²SCAN-D4": 10.86, "B2GP-PLYP-D3(BJ)": 11.31}, "agreement": "They agree on its sign, and span 0.45 eV (4% of ωB97M-V's).", "of_which_eV": {"zero-point": -0.08, "spin–orbit": 0.05}, "dissociation_energy_of_W(NtBu)2(NMe2)2⁺_into_these_in_ωB97M-V_eV": 3.9}, {"dissociative ionisation": "e⁻ + W(NtBu)2(NMe2)2 → W(NtBu)(NMe2)2 + NtBu⁺ (rearranged) + 2 e⁻", "eV": {"ωB97M-V": 11.3, "PBE0-D3(BJ)": 11.33, "r²SCAN-D4": 11.32, "B2GP-PLYP-D3(BJ)": 11.71}, "agreement": "They agree on its sign, and span 0.41 eV (4% of ωB97M-V's).", "of_which_eV": {"zero-point": -0.11, "spin–orbit": 0.02}, "dissociation_energy_of_W(NtBu)2(NMe2)2⁺_into_these_in_ωB97M-V_eV": 4.17}, {"dissociative attachment": "e⁻ + W(NtBu)2(NMe2)2 → W(NtBu)(NMe2)2⁻ + NtBu", "eV": {"ωB97M-V": 5.02, "PBE0-D3(BJ)": 5.16, "r²SCAN-D4": 5.16, "B2GP-PLYP-D3(BJ)": 5.61}, "agreement": "They agree on its sign, and span 0.59 eV (12% of ωB97M-V's).", "of_which_eV": {"zero-point": -0.23, "spin–orbit": 0.04}, "dissociation_energy_of_W(NtBu)2(NMe2)2⁻_into_these_in_ωB97M-V_eV": 5.18}, {"dissociative attachment": "e⁻ + W(NtBu)2(NMe2)2 → W(NtBu)(NMe2)2 + NtBu⁻", "eV": {"ωB97M-V": 5.02, "PBE0-D3(BJ)": 5.21, "r²SCAN-D4": 5.13, "B2GP-PLYP-D3(BJ)": 5.47}, "agreement": "They agree on its sign, and span 0.45 eV (9% of ωB97M-V's).", "of_which_eV": {"zero-point": -0.19, "spin–orbit": 0.02}, "dissociation_energy_of_W(NtBu)2(NMe2)2⁻_into_these_in_ωB97M-V_eV": 5.18}, {"ion pair": "e⁻ + W(NtBu)2(NMe2)2 → W(NtBu)(NMe2)2⁺ + NtBu⁻ + e⁻", "eV": {"ωB97M-V": 10.76, "PBE0-D3(BJ)": 10.73, "r²SCAN-D4": 10.57, "B2GP-PLYP-D3(BJ)": 11.06}, "agreement": "They agree on its sign, and span 0.49 eV (5% of ωB97M-V's).", "of_which_eV": {"zero-point": -0.16, "spin–orbit": 0.05}}]}, {"parts": [{"species": "W(NtBu)2(NMe2)", "name": "bis(tert-butylimido)(dimethylamido)tungsten", "spins": {"W(NtBu)2(NMe2)": "doublet", "W(NtBu)2(NMe2)⁺": "singlet", "W(NtBu)2(NMe2)⁻": "singlet"}, "in_ωB97M-V_eV": {"adiabatic ionisation energy": 6.64, "adiabatic electron affinity": 1.27}}, {"species": "NMe2", "name": "dimethylaminyl radical", "spins": {"NMe2": "doublet", "NMe2⁺": "singlet", "NMe2⁻": "singlet"}, "in_ωB97M-V_eV": {"adiabatic ionisation energy, to NMe2⁺ (rearranged)": 5.76, "adiabatic electron affinity": 0.47}, "notes": ["NMe2⁺ has 1 stretched or broken C–H bond (1.97 Å) and 1 new N–H contact at a bonding distance (1.02 Å).", "In the search's def2-SVP, the lowest form with the neutral's bonds is a triplet 3.2 eV higher, which may not be a minimum."]}], "thresholds": [{"bond dissociation energy at 0 K": "W(NtBu)2(NMe2)2 → W(NtBu)2(NMe2) + NMe2", "eV": {"ωB97M-V": 3.62, "PBE0-D3(BJ)": 3.62, "r²SCAN-D4": 3.52, "B2GP-PLYP-D3(BJ)": 3.88}, "agreement": "They agree on its sign, and span 0.36 eV (10% of ωB97M-V's).", "of_which_eV": {"zero-point": -0.12, "spin–orbit": 0.03}}, {"dissociative ionisation": "e⁻ + W(NtBu)2(NMe2)2 → W(NtBu)2(NMe2)⁺ + NMe2 + 2 e⁻", "eV": {"ωB97M-V": 10.26, "PBE0-D3(BJ)": 10.05, "r²SCAN-D4": 9.93, "B2GP-PLYP-D3(BJ)": 10.07}, "agreement": "They agree on its sign, and span 0.33 eV (3% of ωB97M-V's).", "of_which_eV": {"zero-point": -0.07, "spin–orbit": -0.01}, "dissociation_energy_of_W(NtBu)2(NMe2)2⁺_into_these_in_ωB97M-V_eV": 3.13}, {"dissociative ionisation": "e⁻ + W(NtBu)2(NMe2)2 → W(NtBu)2(NMe2) + NMe2⁺ (rearranged) + 2 e⁻", "eV": {"ωB97M-V": 9.38, "PBE0-D3(BJ)": 9.51, "r²SCAN-D4": 9.52, "B2GP-PLYP-D3(BJ)": 9.61}, "agreement": "They agree on its sign, and span 0.23 eV (2% of ωB97M-V's).", "of_which_eV": {"zero-point": 0.03, "spin–orbit": 0.03}, "dissociation_energy_of_W(NtBu)2(NMe2)2⁺_into_these_in_ωB97M-V_eV": 2.24}, {"dissociative attachment": "e⁻ + W(NtBu)2(NMe2)2 → W(NtBu)2(NMe2)⁻ + NMe2", "eV": {"ωB97M-V": 2.35, "PBE0-D3(BJ)": 2.53, "r²SCAN-D4": 2.45, "B2GP-PLYP-D3(BJ)": 2.73}, "agreement": "They agree on its sign, and span 0.38 eV (16% of ωB97M-V's).", "of_which_eV": {"zero-point": -0.2, "spin–orbit": 0.03}, "dissociation_energy_of_W(NtBu)2(NMe2)2⁻_into_these_in_ωB97M-V_eV": 2.51}, {"dissociative attachment": "e⁻ + W(NtBu)2(NMe2)2 → W(NtBu)2(NMe2) + NMe2⁻", "eV": {"ωB97M-V": 3.15, "PBE0-D3(BJ)": 3.22, "r²SCAN-D4": 3.12, "B2GP-PLYP-D3(BJ)": 3.42}, "agreement": "They agree on its sign, and span 0.30 eV (10% of ωB97M-V's).", "of_which_eV": {"zero-point": -0.2, "spin–orbit": 0.03}, "dissociation_energy_of_W(NtBu)2(NMe2)2⁻_into_these_in_ωB97M-V_eV": 3.32}, {"ion pair": "e⁻ + W(NtBu)2(NMe2)2 → W(NtBu)2(NMe2)⁻ + NMe2⁺ (rearranged) + e⁻", "eV": {"ωB97M-V": 8.1, "PBE0-D3(BJ)": 8.42, "r²SCAN-D4": 8.44, "B2GP-PLYP-D3(BJ)": 8.46}, "agreement": "They agree on its sign, and span 0.36 eV (4% of ωB97M-V's).", "of_which_eV": {"zero-point": -0.05, "spin–orbit": 0.03}}]}], "notes": ["In ωB97M-V the lowest dissociative ionisation here is e⁻ + W(NtBu)2(NMe2)2 → W(NtBu)2(NMe2) + NMe2⁺ (rearranged) + 2 e⁻, at 9.38 eV. It's the lowest in the other methods too.", "Of the thresholds given, the lowest whose ion keeps its own bonds is e⁻ + W(NtBu)2(NMe2)2 → W(NtBu)2(NMe2)⁺ + NMe2 + 2 e⁻, at 10.26 eV.", "In ωB97M-V the lowest dissociative attachment here is e⁻ + W(NtBu)2(NMe2)2 → W(NtBu)2(NMe2)⁻ + NMe2, at 2.35 eV. It's the lowest in the other methods too."]}, "structures": [{"species": "W(NtBu)2(NMe2)2", "spin": "singlet", "in_ωB97X-D3(BJ)": {"parts": [{"part": "W", "count": 1, "Hirshfeld_charge_e": 0.65}, {"part": "NtBu", "count": 2, "distances_Å": {"W–N": 1.756}, "Hirshfeld_charge_e": -0.23}, {"part": "NMe2", "count": 2, "distances_Å": {"W–N": 1.967}, "Hirshfeld_charge_e": -0.1}], "angles_degrees": {"N–W–N": [107, 112, 116]}, "zero_point_energy_eV": 11.421, "atoms_Å": "W 0.000 0.000 0.000; C 1.474 2.557 2.359; C 2.171 1.262 1.919; C 2.577 0.436 3.148; C 3.405 1.588 1.065; N 1.263 0.474 1.123; H 0.562 2.323 2.930; H 1.186 3.151 1.480; H 2.139 3.168 2.992; H 3.054 -0.505 2.835; H 3.285 0.994 3.782; H 1.689 0.189 3.752; H 3.108 2.162 0.173; H 3.894 0.661 0.729; H 4.136 2.181 1.639; C -0.158 3.469 -1.545; C -1.359 2.641 -1.066; C -1.989 3.281 0.179; C -2.403 2.528 -2.188; N -0.910 1.313 -0.729; H 0.599 3.536 -0.748; H 0.309 2.990 -2.419; H -0.466 4.489 -1.825; H -2.833 2.670 0.535; H -1.248 3.345 0.990; H -2.359 4.296 -0.043; H -1.960 2.051 -3.077; H -2.779 3.523 -2.478; H -3.255 1.915 -1.857; C 2.101 -1.729 -1.310; N 0.867 -0.981 -1.468; C 0.375 -1.002 -2.833; H 2.894 -1.331 -1.973; H 2.460 -1.667 -0.274; H 1.959 -2.797 -1.563; H 1.129 -0.589 -3.532; H -0.540 -0.401 -2.922; H 0.145 -2.034 -3.162; C -0.922 -1.889 2.175; N -1.274 -1.119 0.996; C -2.682 -1.228 0.658; H 0.140 -1.758 2.419; H -1.111 -2.969 2.020; H -1.520 -1.569 3.051; H -2.917 -0.607 -0.216; H -3.319 -0.894 1.501; H -2.959 -2.274 0.424"}}, {"species": "W(NtBu)2(NMe2)2⁺", "spin": "doublet", "⟨S²⟩_in_ωB97M-V": 0.79, "starts_relaxed": {"by the learned potential": 40, "by DFT": 3}, "in_ωB97X-D3(BJ)": {"parts": [{"part": "W", "count": 1, "Hirshfeld_charge_e": 0.66, "Hirshfeld_spin": -0.13}, {"part": "NtBu", "count": 1, "distances_Å": {"W–N": 1.736}, "Hirshfeld_charge_e": -0.08, "Hirshfeld_spin": 0.01}, {"part": "NtBu", "count": 1, "distances_Å": {"W–N": 1.775}, "Hirshfeld_charge_e": -0.04, "Hirshfeld_spin": 0.33}, {"part": "NMe2", "count": 1, "distances_Å": {"W–N": 1.934}, "Hirshfeld_charge_e": 0.08, "Hirshfeld_spin": 0.05}, {"part": "NMe2", "count": 1, "distances_Å": {"W–N": 2.046}, "Hirshfeld_charge_e": 0.38, "Hirshfeld_spin": 0.74}], "angles_degrees": {"N–W–N": [99, 107, 110, 111, 114, 115]}, "zero_point_energy_eV": 11.413, "atoms_Å": "W 0.000 0.000 0.000; C 0.233 -2.687 2.991; C 0.371 -1.160 2.919; C -0.615 -0.479 3.876; C 1.810 -0.731 3.227; N 0.038 -0.746 1.567; H -0.792 -2.997 2.738; H 0.462 -3.044 4.007; H 0.930 -3.172 2.291; H -0.528 0.617 3.809; H -0.404 -0.776 4.915; H -1.651 -0.773 3.644; H 2.096 -1.053 4.239; H 1.908 0.364 3.172; H 2.510 -1.183 2.508; C 2.236 3.285 -1.156; C 2.121 2.361 0.064; C 3.450 1.629 0.313; C 1.689 3.145 1.310; N 1.130 1.351 -0.222; H 2.532 2.715 -2.049; H 2.992 4.064 -0.975; H 1.274 3.782 -1.360; H 3.367 0.954 1.178; H 3.740 1.039 -0.569; H 4.244 2.363 0.517; H 1.594 2.473 2.176; H 2.431 3.922 1.551; H 0.719 3.638 1.140; C 0.065 -2.771 -1.198; N 0.232 -1.329 -1.386; C 0.783 -0.996 -2.700; H -0.623 -3.173 -1.961; H 1.035 -3.285 -1.303; H -0.345 -2.986 -0.204; H 1.754 -1.499 -2.848; H 0.936 0.087 -2.796; H 0.096 -1.331 -3.495; C -2.641 1.377 0.959; N -1.757 1.040 -0.136; C -2.196 1.489 -1.443; H -2.249 0.984 1.903; H -2.737 2.475 1.021; H -3.646 0.964 0.764; H -1.478 1.196 -2.220; H -3.185 1.059 -1.674; H -2.291 2.589 -1.438"}}, {"species": "W(NtBu)2(NMe2)2⁻", "spin": "doublet", "⟨S²⟩_in_ωB97M-V": 0.76, "starts_relaxed": {"by the learned potential": 40, "by DFT": 3}, "in_ωB97X-D3(BJ)": {"parts": [{"part": "W", "count": 1, "Hirshfeld_charge_e": 0.56, "Hirshfeld_spin": 0.77}, {"part": "NtBu", "count": 2, "distances_Å": {"W–N": 1.789}, "Hirshfeld_charge_e": -0.45, "Hirshfeld_spin": 0.02}, {"part": "NMe2", "count": 2, "distances_Å": {"W–N": 2.054}, "Hirshfeld_charge_e": -0.33, "Hirshfeld_spin": 0.1}], "angles_degrees": {"N–W–N": [88, 111, 113, 117]}, "zero_point_energy_eV": 11.289, "atoms_Å": "W 0.000 0.000 0.000; C -3.358 -1.297 -1.916; C -2.538 0.007 -1.944; C -1.925 0.196 -3.344; C -3.459 1.199 -1.625; N -1.508 -0.066 -0.960; H -4.174 -1.285 -2.662; H -2.699 -2.154 -2.123; H -3.794 -1.441 -0.914; H -1.324 1.118 -3.364; H -2.700 0.255 -4.130; H -1.251 -0.646 -3.570; H -3.885 1.081 -0.616; H -4.286 1.286 -2.354; H -2.876 2.133 -1.640; C 3.449 -0.390 -1.992; C 2.543 0.833 -1.755; C 3.374 1.975 -1.141; C 1.949 1.296 -3.098; N 1.499 0.475 -0.852; H 3.861 -0.740 -1.032; H 4.285 -0.155 -2.675; H 2.857 -1.212 -2.427; H 2.724 2.844 -0.949; H 3.796 1.652 -0.176; H 4.199 2.286 -1.807; H 2.736 1.583 -3.820; H 1.341 0.488 -3.534; H 1.286 2.160 -2.932; C -0.708 -2.042 2.186; N 0.214 -1.702 1.131; C 0.752 -2.885 0.506; H -1.114 -1.129 2.644; H -0.220 -2.648 2.984; H -1.572 -2.643 1.815; H 1.277 -3.534 1.243; H -0.033 -3.517 0.026; H 1.478 -2.609 -0.275; C -0.746 2.388 1.700; N -0.203 1.053 1.753; C 0.731 0.912 2.842; H -1.263 2.657 2.650; H -1.480 2.470 0.884; H 0.034 3.167 1.528; H 1.140 -0.109 2.862; H 1.592 1.616 2.756; H 0.252 1.116 3.828"}}], "notes_on_the_results": {"doubts": ["ωB97M-V lies 0.32 eV outside the other functionals' range for e⁻ + W(NtBu)2(NMe2)2 → W(NtBu)2(NMe2)⁻ + NMe2⁺ (rearranged) + e⁻, so the main value is unsure. In smaller compounds of transition metals where it did so, CCSD(T) usually lay towards the others.", "In the reference determinant of B2GP-PLYP-D3(BJ), W(NtBu)2(NMe2)2⁺ at the neutral's structure is a mixture of spins (⟨S²⟩ is 0.95, against 0.75 for a pure doublet), which makes B2GP-PLYP-D3(BJ) less sure."]}, "run_times": ["ωB97X-D3(BJ) relaxations of a neutral species, with its vibrations, and its single points in four functionals and with spin–orbit coupling, and its ions at that structure, its Hartree–Fock orbitals and its dipole in small fields, in PySCF, 2 runs (38 to 47 atoms): 4,619 to 6,253 s each on 32 vCPUs (AMD EPYC).", "search over the ions' shapes, conformers and spins, with the learned potential OrbMol-v2, 5 runs (9 to 47 atoms): 78 to 729 s each on 4 vCPUs (AMD EPYC).", "ωB97X-D3(BJ) relaxations of a cation, with its vibrations, and its single points in four functionals and with spin–orbit coupling, in PySCF, 2 runs (38 to 47 atoms): 5,602 to 10,034 s each on 32 vCPUs (AMD EPYC).", "ωB97X-D3(BJ) relaxations of an anion, with its vibrations, and its single points in four functionals and with spin–orbit coupling, in PySCF, 2 runs (38 to 47 atoms): 3,515 to 8,783 s each on 32 vCPUs (AMD EPYC).", "search over shapes, conformers and spins, with the learned potential OrbMol-v2, 2 runs (14 to 33 atoms): 24 to 228 s each on 4 vCPUs (AMD EPYC).", "ωB97X-D3(BJ) relaxations of a neutral species, with its vibrations, and its single points in four functionals and with spin–orbit coupling, and its ions at that structure, its Hartree–Fock orbitals and its dipole in small fields, in PySCF (33 atoms): 4,457 s on 16 vCPUs (AMD EPYC).", "ωB97X-D3(BJ) relaxations of a cation, with its vibrations, and its single points in four functionals and with spin–orbit coupling, in PySCF (33 atoms): 4,623 s on 16 vCPUs (AMD EPYC).", "ωB97X-D3(BJ) relaxations of an anion, with its vibrations, and its single points in four functionals and with spin–orbit coupling, in PySCF (33 atoms): 5,473 s on 16 vCPUs (AMD EPYC).", "ωB97X-D3(BJ) relaxations of a neutral species, with its vibrations, and its single points in four functionals and with spin–orbit coupling, and its ions at that structure, its Hartree–Fock orbitals and its dipole in small fields, in PySCF, 2 runs (9 to 14 atoms): 333 to 732 s each on 4 vCPUs (AMD EPYC).", "ωB97X-D3(BJ) relaxations of a cation, with its vibrations, and its single points in four functionals and with spin–orbit coupling, in PySCF, 2 runs (9 to 14 atoms): 185 to 588 s each on 4 vCPUs (AMD EPYC, Intel Xeon).", "ωB97X-D3(BJ) relaxations of an anion, with its vibrations, and its single points in four functionals and with spin–orbit coupling, in PySCF, 2 runs (9 to 14 atoms): 236 to 656 s each on 4 vCPUs (AMD EPYC)."]}